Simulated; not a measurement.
{"formula": "SrCo6As4", "space_group": "P-6m2", "property": "magnetic ground state among collinear orders", "method": {"name": "r²SCAN", "program": "dft", "known_error": "On metals of V to Ni other than oxides and halides in our tests, it told rightly whether a magnet has a net moment or is an antiferromagnet in 82 of 96, made strong magnets' net moments 14% too large on average, and gave moments to 13 of 22 that have no magnetic order. Its competing phases and elements may have used any of our builds. Put on one zero, their energies agreed within 0.13 meV per atom in nine of ten, but about one magnetic run in fifty ended in another state."}, "notes": ["The moments are spins alone, and a site's is that within a sphere whose radius is about 0.4 of its atom's shortest bond.", "A label such as Co1 counts that element's sites, in the structure's order.", "r²SCAN puts the magnetic metals Cr, Fe and Co too low in energy beside many of their compounds, so one that has been made can seem unstable, most of all where that element is among its competing phases.", "Plain r²SCAN's moments in the antiferromagnetic metals that we tested were about right where the measured ones are large, but 1 to 2 μB too high where those are about 2 μB or less. Plain r²SCAN also gives moments, small or large, to many metals that have no magnetic order."], "caution": "Some of these results are doubtful; see the notes after them.", "values": {"magnetic_order": "antiferromagnetic", "kind_of_order_is_decided_in_this_method": true, "net_moment_μB_per_formula_unit": 0.0, "site_moments_μB": {"Co1": [1.24, -1.24, 1.22, -1.22], "Co2": [1.04, -1.04, 1.01, -1.01], "As2": [0.05, -0.05, 0.0]}, "list_of_orders": [{"order": "the ground state's order (spins opposed in none of the Co2–Co2 pairs at 2.53 Å, 2/3 of the Co1–Co1 pairs at 2.59 Å and none of the Co1–Co2 pairs at 2.85 Å)", "energy_meV_per_magnetic_atom": -3.8}, {"order": "parallel spins", "energy_meV_per_magnetic_atom": 0}, {"order": "spins opposed in 1/3 of the Co2–Co2 pairs at 2.53 Å, 2/3 of the Co1–Co1 pairs at 2.59 Å and 1/6 of the Co1–Co2 pairs at 2.85 Å", "energy_meV_per_magnetic_atom": 4.4}]}, "structure": {"cell": {"a": 6.846, "c": 3.767}, "sites": [["Sr", "1a", 0, 0, 0], ["Co", "3j", 0.5392, 0.4608, 0], ["Co", "3k", 0.2092, 0.7908, 0.5], ["As", "1c", "1/3", "2/3", 0], ["As", "3k", 0.8115, 0.1885, 0.5]], "relaxed_in": "r²SCAN", "starting_structure": "a calculated one from the Open Quantum Materials Database"}, "ground_state": {"method": "r²SCAN", "program": "dft", "energy_above_hull_meV_per_atom": 131}, "notes_on_the_results": {"notes": ["By their coarse meshes of k-points, the list's energies can be several meV off.", "Spins are parallel out to 2.55 Å, and opposed in 2/3 of the Co1–Co1 pairs at 2.62 Å and in none of the Co1–Co2 pairs at 2.84 Å. The spins form (100) layers 1.7 to 2.1 Å apart, three up and three down.", "This is the lowest state found from 15 collinear starts. The list's distances and energies, per Co, are from rougher runs with fewer k-points, on the structure relaxed from parallel spins. With the two compared states relaxed and with the full k-points, this state lies 4.4 meV per Co below parallel spins. The list leaves out further states, from +10.3 up."]}}